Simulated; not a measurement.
{"formula": "Ce2OsPt3Si4", "space_group": "P-4m2", "property": "band gap", "method": {"name": "HSE06, without phonons or spin–orbit coupling", "program": "dft", "known_error": "In our tests HSE06 closed several narrow gaps, of up to 0.3 eV, and an optical one of 0.75 eV. A zero can also be false where the real crystal has a lower symmetry."}, "notes": ["The remaining notes are on the crystal's structure and ground state.", "r²SCAN leaves the 4f electron of trivalent Ce at the Fermi level, which can make an insulator a metal. A partly filled 4f shell has several states in r²SCAN, and a calculation can end in one that is up to 0.1 eV per atom above the lowest.", "r²SCAN can give a metal moments that are too large, or that the real one lacks, and can choose the wrong order."], "caution": "Some of these results are doubtful; see the notes after them.", "structure": {"cell": {"a": 4.199, "c": 9.935}, "sites": [["Ce", "2g", 0, 0.5, 0.2549], ["Os", "1a", 0, 0, 0], ["Pt", "1b", 0.5, 0.5, 0], ["Pt", "2g", 0, 0.5, 0.624], ["Si", "1c", 0.5, 0.5, 0.5], ["Si", "1d", 0, 0, 0.5], ["Si", "2g", 0, 0.5, 0.8714]], "relaxed_in": "r²SCAN", "starting_structure": "a calculated one from the Alexandria database"}, "values": {"band_gap_eV": 0.0, "sizes_of_the_largest_moments_within_atomic_spheres_μB": {"Ce": 0.97}}, "ground_state": {"method": "r²SCAN", "program": "dft", "energy_above_hull_meV_per_atom": 0, "band_gap_eV": 0.0, "band_gap_with_spin_orbit_eV": 0.0, "magnetic_order": "antiferromagnetic"}, "notes_on_the_results": {"notes": ["The moments change markedly in HSE06: one on Ce is 0.97 μB and has turned over, against 0.81 μB in r²SCAN.", "HSE06's run for the gap ends with other moments than the ground state's: the net moment per formula unit goes from 0.00 to 1.97 μB."]}, "run_times": {"this_property": ["HSE06 single point with band energies, 2 runs (40 atoms, 8 k-points, bands at 8 k-points, spin-polarised): 33 to 36 min each on 32 vCPUs (Intel Xeon).", "PBEsol+U single point, 2 runs (40 atoms, 4 k-points, spin-polarised): 4.3 to 4.4 min each on 4 vCPUs (Intel Xeon).", "PBEsol+U search for the lowest filling of the orbitals (40 atoms, 4 k-points, spin-polarised, light settings): 7.0 min on 16 vCPUs (Intel Xeon).", "Together these used 39 vCPU-hours."]}}